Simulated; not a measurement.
{"material": "HfO2 with C on 1.56% of the anion sites and compensating vacancies on 1.56% of the O sites, stress-free", "wanted": "its permittivity, stiffness and piezoelectric constants", "series": ["Fluorite oxides with 1 C on anion sites and 1 anion vacancy, in a cell of 32 formula units, stress-free: the host changes", "HfO2 with n C on anion sites and n anion vacancies, in a cell of 32 formula units, stress-free: the number n changes"], "method": "Plane-wave PAW DFT in our DFT code, at 0 K, in a neutral periodic cell of 32 formula units, Hf32CO62, with a smooth cutoff centred at 570 eV (510 in HSE06). Structures were searched with the learned potential PET-MAD, and relaxed on the forces of r²SCAN+rVV10. Vacancies and guest anions are on the lowest sites that a search of each stress-free phase found. The search for the tetragonal phase leans against forms in which Hf and Zr lose their eighth bond, so such a form can lie lower. The cell's edges are relaxed and its angles held, but for the monoclinic one. Values in r²SCAN, PBEsol, LDA and HSE06 are each relaxed again in that functional, on its own lattice. Gaps are between the last filled and the first empty level on four k-points that include Γ, after a search for lower electronic states. Optical permittivities and Born charges are by perturbation theory, on k-points that our DFT code refines. The ions' harmonic response, the stiffness and the Berry phases are by finite differences on the k-point (¼, ¼, ¼), and in HSE06 on those four points.", "definitions": "Permittivities are relative and at fixed strain, stiffnesses are at fixed field, and piezoelectric constants are the proper ones. All are those of one domain, with no part from moving walls, hopping defects or a change of phase. Axes 1, 2 and 3 are x, y and z, which lie along or near each cell's a, b and c. In the polar phase a is the long axis, and c points along the polarisation as counted from the fluorite structure. The tetragonal phase has a cell like the fluorite's, and its fourfold axis is that of its largest shift, which is usually a. d33f is along c, with the plane across it clamped. A mean is a third of the trace. The effective polar frequency is that at which one vibration with all the Born charges' strength would give the ions' part of the permittivity. The shifts are means along axis 3, for a field or a strain along it, and linearity is tested only there. Coordinations are Hoppe's effective ones.", "known_errors": ["Mean errors of r²SCAN+rVV10 against measurements at room temperature, with marks that were set beforehand: monoclinic and polar fluorites' static permittivity, 17% on 4 values (mark 25%); bulk yttria-stabilised zirconia's static permittivity, 21% on 4 values (mark 20%) and 44% on 1 change with doping, which misses; doped tetragonal and cubic films' static permittivity, 41% on 6 values (mark 25%), which misses; yttria-stabilised zirconia's optical permittivity, 9% on 1 value (mark 10%).", "For HfO2 and its alloys alone, the sizes were off by these amounts: static permittivity −31 to +145% (8 values).", "For ZrO2 and its alloys alone, the sizes were off by these amounts: static permittivity −11 to +27% (6 values); optical permittivity +9% (1 value).", "Laboratories differ by up to about half on these permittivities. Stiffnesses, piezoelectric constants, strained films and uncompensated vacancies weren't checked against measurements.", "Against denser k-meshes, in one or two doped cells, the semilocal permittivities, stiffnesses and e33 moved by 0.2% at most, and the shears' e by under 2%, but the one k-point splits tetragonal HfO2's two equal principal values by up to 6%.", "In 16 polar cells VASP, along our DFT code's patterns of shifts, differed on average by 2.9% in the ions' part of ε33, 3.7% in e33 and 0.6% in C33.", "In 3 doped hafnias, the standard deviation between two or three quasi-random arrangements was 0 to 2% in the monoclinic phase's mean static permittivity, 1 to 5% in the polar one's, 18 to 39% in the tetragonal one's and 7 to 43% in e33.", "In 5 doped zirconias, the standard deviation between two or three quasi-random arrangements was 0 to 1% in the monoclinic phase's mean static permittivity, 1 to 10% in the polar one's, 2 to 7% in the tetragonal one's and 3 to 32% in e33."], "doubts": ["Some of these results are doubtful; see the notes after them."], "phases": {"polar orthorhombic (Pca2₁)": {"mean_static_permittivity": {"r²SCAN+rVV10": 22.2, "r²SCAN": 22.9, "PBEsol": 23.7, "LDA": 22.5, "HSE06": 22.0}, "static_permittivity_11_22_33": {"r²SCAN+rVV10": [18.8, 24.2, 23.7], "r²SCAN": [19.2, 25.1, 24.5], "PBEsol": [20.0, 26.2, 24.8], "LDA": [19.1, 25.0, 23.5], "HSE06": [18.5, 23.9, 23.7]}, "mean_optical_permittivity": {"r²SCAN+rVV10": 4.86, "r²SCAN": 4.83, "PBEsol": 5.28, "LDA": 5.31, "HSE06": 4.53}, "e33_C_per_m2": {"r²SCAN+rVV10": -1.09, "r²SCAN": -0.98, "PBEsol": -1.04, "LDA": -1.15, "HSE06": -1.0}, "e31_C_per_m2": {"r²SCAN+rVV10": -1.41, "r²SCAN": -1.67, "PBEsol": -1.37, "LDA": -1.07, "HSE06": -1.67}, "e32_C_per_m2": {"r²SCAN+rVV10": -1.23, "r²SCAN": -1.24, "PBEsol": -1.19, "LDA": -1.15, "HSE06": -1.18}, "e15_C_per_m2": {"r²SCAN+rVV10": -0.17, "r²SCAN": -0.22, "PBEsol": -0.16, "LDA": -0.09, "HSE06": -0.23}, "e24_C_per_m2": {"r²SCAN+rVV10": 0.71, "r²SCAN": 0.7, "PBEsol": 0.76, "LDA": 0.82, "HSE06": 0.61}, "d33_pm_per_V": {"r²SCAN+rVV10": -1.3, "r²SCAN": -0.9, "PBEsol": -1.3, "LDA": -1.8, "HSE06": -1.0}, "d31_pm_per_V": {"r²SCAN+rVV10": -2.6, "r²SCAN": -3.7, "PBEsol": -2.6, "LDA": -1.4, "HSE06": -3.8}, "d32_pm_per_V": {"r²SCAN+rVV10": -1.5, "r²SCAN": -1.4, "PBEsol": -1.5, "LDA": -1.5, "HSE06": -1.2}, "d15_pm_per_V": {"r²SCAN+rVV10": -1.9, "r²SCAN": -2.7, "PBEsol": -1.9, "LDA": -1.0, "HSE06": -2.8}, "d24_pm_per_V": {"r²SCAN+rVV10": 7.8, "r²SCAN": 7.8, "PBEsol": 9.1, "LDA": 9.3, "HSE06": 6.7}, "d33f_pm_per_V": {"r²SCAN+rVV10": -2.56, "r²SCAN": -2.33, "PBEsol": -2.57, "LDA": -2.73, "HSE06": -2.33}, "C11_C22_C33_GPa": {"r²SCAN+rVV10": [393, 427, 424], "r²SCAN": [370, 424, 423], "PBEsol": [375, 407, 405], "LDA": [411, 428, 422], "HSE06": [365, 429, 428]}, "C23_C13_C12_GPa": {"r²SCAN+rVV10": [141, 121, 154], "r²SCAN": [138, 112, 144], "PBEsol": [137, 120, 149], "LDA": [148, 136, 168], "HSE06": [138, 108, 141]}, "C44_C55_C66_GPa": {"r²SCAN+rVV10": [91, 88, 124], "r²SCAN": [89, 83, 119], "PBEsol": [84, 82, 116], "LDA": [88, 90, 125], "HSE06": [91, 81, 118]}, "Hill_bulk_and_shear_moduli_GPa": {"r²SCAN+rVV10": [230, 113], "r²SCAN": [222, 110], "PBEsol": [222, 106], "LDA": [240, 112], "HSE06": [221, 111]}, "gap_eV": {"r²SCAN+rVV10": 3.01, "r²SCAN": 3.07, "PBEsol": 2.65, "LDA": 2.59, "HSE06": 3.88}, "lattice_constants_A": {"r²SCAN+rVV10": [5.21, 5.038, 5.064], "r²SCAN": [5.227, 5.049, 5.079], "PBEsol": [5.207, 5.037, 5.062], "LDA": [5.16, 4.998, 5.019], "HSE06": [5.225, 5.053, 5.08]}, "what_explains_them_in_r²SCAN+rVV10": {"volume_per_cation_site_A3": 33.23, "density_g_per_cm3": 10.486, "by_element": {"Hf": {"coordination": 6.7, "bond_A": 2.132, "bader_charge_e": 2.71, "mean_born_charge_e": 5.18, "shift_against_O_pm_per_MV_per_cm": 0.75, "shift_against_O_pm_per_percent_of_strain": -0.82}, "O": {"coordination": 3.4, "bond_A": 2.13, "bader_charge_e": -1.37, "mean_born_charge_e": -2.62}, "C": {"coordination": 3.9, "bond_A": 2.18, "bader_charge_e": -2.04, "mean_born_charge_e": -3.35, "shift_against_O_pm_per_MV_per_cm": -0.16, "shift_against_O_pm_per_percent_of_strain": 0.58}}, "largest_shear_stress_that_the_held_shape_leaves_GPa": 0.8, "anions'_mean_polar_shift_A": 0.253, "vacancies'_and_guest_anions'_sites": [{"what": "C", "bonded_sites": ["Hf", "Hf", "Hf"], "nearest_vacancy_A": 2.7}, {"what": "anion vacancy", "bonded_sites": ["Hf", "Hf", "Hf"]}], "effective_polar_frequency_per_cm": 302, "ions'_part_of_the_permittivity_33": {"linear": 18.9, "between fields of ±1 MV/cm": 18.9}, "with_the_ions_clamped": {"e33_C_per_m2": 0.58, "C33_GPa": 464}, "ions'_part_of_e33_C_per_m2": {"linear": -1.67, "between strains of ±0.5%": -1.67}}}, "tetragonal (P4₂/nmc)": {"mean_static_permittivity": {"r²SCAN+rVV10": 37.5, "r²SCAN": 33.4, "PBEsol": 45.4, "LDA": 53.8, "HSE06": 39.9}, "static_permittivity's_principal_values": {"r²SCAN+rVV10": [19.4, 37.9, 55.2], "r²SCAN": [19.8, 33.7, 46.7], "PBEsol": [20.1, 52.2, 63.7], "LDA": [19.0, 70.1, 72.2], "HSE06": [19.1, 40.3, 60.4]}, "mean_optical_permittivity": {"r²SCAN+rVV10": 4.84, "r²SCAN": 4.81, "PBEsol": 5.29, "LDA": 5.36, "HSE06": 4.53}, "gap_eV": {"r²SCAN+rVV10": 3.55, "r²SCAN": 3.57, "PBEsol": 3.07, "LDA": 2.89, "HSE06": 4.31}, "lattice_constants_A": {"r²SCAN+rVV10": [5.156, 5.065, 5.063], "r²SCAN": [5.18, 5.103, 5.075], "PBEsol": [5.148, 5.064, 5.064], "LDA": [5.084, 5.013, 5.013], "HSE06": [5.183, 5.084, 5.082]}, "share_of_Hf_and_Zr_with_eight_bonds_of_those_that_vacancies_allow": {"r²SCAN+rVV10": 0.46, "r²SCAN": 0.25, "PBEsol": 0.64, "LDA": 1.0, "HSE06": 0.43}, "no_value": {"r²SCAN+rVV10": "It's unstable against some strain, so nothing that rests on its stiffness is given."}, "what_explains_them_in_r²SCAN+rVV10": {"volume_per_cation_site_A3": 33.06, "density_g_per_cm3": 10.542, "by_element": {"Hf": {"coordination": 6.5, "bond_A": 2.129, "bader_charge_e": 2.72, "mean_born_charge_e": 5.19, "shift_against_O_pm_per_MV_per_cm": 1.79}, "O": {"coordination": 3.3, "bond_A": 2.131, "bader_charge_e": -1.37, "mean_born_charge_e": -2.63}, "C": {"coordination": 4.0, "bond_A": 2.148, "bader_charge_e": -2.04, "mean_born_charge_e": -3.34, "shift_against_O_pm_per_MV_per_cm": 1.05}}, "largest_shear_stress_that_the_held_shape_leaves_GPa": 1.3, "anions'_mean_tetragonal_shift_along_a_b_c_A": [0.27, 0.02, 0.0], "vacancies'_and_guest_anions'_sites": [{"what": "C", "bonded_sites": ["Hf", "Hf", "Hf", "Hf"], "nearest_vacancy_A": 2.6}, {"what": "anion vacancy", "bonded_sites": ["Hf", "Hf", "Hf", "Hf"]}], "effective_polar_frequency_per_cm": 220, "ions'_part_of_the_permittivity_33": {"linear": 41.2, "between fields of ±1 MV/cm": 43.4}}}, "monoclinic (P2₁/c)": {"mean_static_permittivity": {"r²SCAN+rVV10": 17.3, "r²SCAN": 17.7, "PBEsol": 18.2, "LDA": 17.4, "HSE06": 17.0}, "static_permittivity's_principal_values": {"r²SCAN+rVV10": [14.7, 18.0, 19.1], "r²SCAN": [15.0, 18.4, 19.5], "PBEsol": [15.5, 19.0, 20.3], "LDA": [14.7, 18.2, 19.4], "HSE06": [14.7, 17.6, 18.7]}, "mean_optical_permittivity": {"r²SCAN+rVV10": 4.68, "r²SCAN": 4.65, "PBEsol": 5.07, "LDA": 5.1, "HSE06": 4.36}, "Hill_bulk_and_shear_moduli_GPa": {"r²SCAN+rVV10": [209, 102]}, "gap_eV": {"r²SCAN+rVV10": 2.88, "r²SCAN": 2.92, "PBEsol": 2.55, "LDA": 2.5, "HSE06": 3.7}, "lattice_constants_A": {"r²SCAN+rVV10": [5.284, 5.103, 5.178], "r²SCAN": [5.308, 5.123, 5.181], "PBEsol": [5.286, 5.106, 5.175], "LDA": [5.232, 5.059, 5.14], "HSE06": [5.312, 5.134, 5.177]}, "what_explains_them_in_r²SCAN+rVV10": {"angles_deg": [90.0, 90.0, 99.5], "volume_per_cation_site_A3": 34.43, "density_g_per_cm3": 10.121, "by_element": {"Hf": {"coordination": 6.6, "bond_A": 2.126, "bader_charge_e": 2.7, "mean_born_charge_e": 5.1, "shift_against_O_pm_per_MV_per_cm": 0.49}, "O": {"coordination": 3.4, "bond_A": 2.127, "bader_charge_e": -1.36, "mean_born_charge_e": -2.58}, "C": {"coordination": 3.9, "bond_A": 2.14, "bader_charge_e": -2.0, "mean_born_charge_e": -3.32, "shift_against_O_pm_per_MV_per_cm": 0.06}}, "largest_shear_stress_that_the_held_shape_leaves_GPa": 0.3, "vacancies'_and_guest_anions'_sites": [{"what": "anion vacancy", "bonded_sites": ["Hf", "Hf", "Hf"]}, {"what": "C", "bonded_sites": ["Hf", "Hf", "Hf", "Hf"], "nearest_vacancy_A": 2.5}], "effective_polar_frequency_per_cm": 348, "ions'_part_of_the_permittivity_33": {"linear": 13.3, "between fields of ±1 MV/cm": 13.3}}}}, "changes": {"from": "HfO2, stress-free", "the polar phase's mean static permittivity": {"r²SCAN+rVV10": 1.3, "r²SCAN": 1.3, "PBEsol": 1.4, "LDA": 1.4, "HSE06": 1.2, "methods_agree_on_the_sign": "yes"}, "the polar phase's e33, in C/m²": {"r²SCAN+rVV10": 0.31, "r²SCAN": 0.29, "PBEsol": 0.3, "LDA": 0.32, "HSE06": 0.3, "methods_agree_on_the_sign": "yes"}, "the polar phase's d33 with its plane clamped, in pm/V": {"r²SCAN+rVV10": 0.86, "r²SCAN": 0.77, "PBEsol": 0.85, "LDA": 0.91, "HSE06": 0.78, "methods_agree_on_the_sign": "yes"}, "the tetragonal phase's mean static permittivity": {"r²SCAN+rVV10": -42.1, "r²SCAN": -88.7, "PBEsol": -40.0, "LDA": -2.4, "HSE06": -41.4, "methods_agree_on_the_sign": "yes"}, "the monoclinic phase's mean static permittivity": {"r²SCAN+rVV10": 0.0, "r²SCAN": 0.1, "PBEsol": 0.0, "LDA": -0.1, "HSE06": 0.0, "methods_agree_on_the_sign": "too close to tell"}}, "r²SCAN+rVV10_structure_of_the_polar_phase": {"cell_A": [[10.42, 0.0, 0.0], [0.0, 10.077, 0.0], [0.0, 0.0, 10.129]], "fractional_positions": {"Hf": "0.9860 0.9878 0.0040; 0.9839 0.9912 0.4999; 0.0165 0.7573 0.7535; 0.0165 0.7577 0.2509; 0.9823 0.4916 0.0011; 0.9791 0.4903 0.5002; 0.0109 0.2558 0.7491; 0.0165 0.2590 0.2480; 0.7713 0.9901 0.7534; 0.7677 0.9898 0.2494; 0.7199 0.7477 0.9961; 0.7368 0.7586 0.5036; 0.7547 0.4927 0.7561; 0.7641 0.4964 0.2500; 0.7360 0.2526 0.9985; 0.7347 0.2580 0.4992; 0.4852 0.9909 0.0035; 0.4824 0.9950 0.4974; 0.5208 0.7757 0.7446; 0.5181 0.7608 0.2611; 0.5068 0.4978 0.9989; 0.4847 0.4941 0.5018; 0.5136 0.2547 0.7459; 0.5174 0.2593 0.2492; 0.2645 0.9921 0.7501; 0.2659 0.9918 0.2488; 0.2381 0.7567 0.0031; 0.2344 0.7585 0.5014; 0.2503 0.4846 0.7423; 0.2702 0.4921 0.2454; 0.2378 0.2618 0.9975; 0.2329 0.2576 0.4961", "O": "0.8669 0.8499 0.8789; 0.8868 0.8542 0.6278; 0.8675 0.8565 0.3776; 0.8888 0.8583 0.1305; 0.9251 0.5933 0.8245; 0.8154 0.5910 0.5790; 0.9325 0.5923 0.3256; 0.8237 0.5940 0.0769; 0.8632 0.3557 0.8748; 0.8810 0.3516 0.6228; 0.8643 0.3581 0.3732; 0.8856 0.3552 0.1240; 0.9372 0.0869 0.8227; 0.8172 0.0886 0.5702; 0.9345 0.0914 0.3205; 0.8192 0.0867 0.0697; 0.6211 0.9014 0.8745; 0.6351 0.8980 0.6270; 0.6192 0.8989 0.3777; 0.6325 0.8905 0.1255; 0.5643 0.6684 0.5641; 0.6864 0.6607 0.3327; 0.5789 0.6462 0.1091; 0.6112 0.3693 0.8782; 0.6302 0.3955 0.6247; 0.6152 0.3962 0.3740; 0.6390 0.3907 0.1230; 0.6856 0.1556 0.8147; 0.5660 0.1617 0.5673; 0.6853 0.1605 0.3194; 0.5697 0.1550 0.0738; 0.3706 0.8508 0.8729; 0.3794 0.8622 0.6216; 0.3652 0.8586 0.3759; 0.3862 0.8544 0.1267; 0.3251 0.5981 0.5897; 0.4293 0.5939 0.3297; 0.3311 0.5921 0.0647; 0.3669 0.3844 0.8707; 0.3786 0.3556 0.6229; 0.3660 0.3582 0.3735; 0.3868 0.3522 0.1221; 0.4311 0.0919 0.8244; 0.3165 0.0932 0.5714; 0.4329 0.0917 0.3199; 0.3170 0.0895 0.0683; 0.1198 0.8932 0.8756; 0.1331 0.8930 0.6255; 0.1171 0.8934 0.3755; 0.1363 0.8931 0.1255; 0.1903 0.6561 0.8244; 0.0708 0.6540 0.5766; 0.1853 0.6580 0.3227; 0.0733 0.6568 0.0730; 0.1102 0.3925 0.8719; 0.1280 0.3914 0.6210; 0.1152 0.3950 0.3727; 0.1369 0.3953 0.1213; 0.1873 0.1655 0.8164; 0.0669 0.1584 0.5701; 0.1841 0.1597 0.3192; 0.0707 0.1600 0.0690", "C": "0.6186 0.6264 0.8495"}}, "notes_on_the_results": {"doubts": ["In r²SCAN+rVV10, r²SCAN, PBEsol and HSE06 the tetragonal cell has distorted with the cell's own period, and only 25 to 64% of the Hf and Zr that could have eight bonds keep them. That can halve its permittivity. The other methods are in a less distorted form.", "In r²SCAN+rVV10 the tetragonal cell would deform if it were wholly free, so its permittivity is only that of a held cell. The other methods weren't tested for that.", "The methods disagree widely on the tetragonal phase's mean static permittivity: from 33.4 to 53.8.", "The tetragonal phase's atoms moved further after its cell was relaxed, which leaves a stress of 2.0 GPa in r²SCAN+rVV10."]}, "run_times": ["one phase's search with PET-MAD, and its r²SCAN+rVV10 relaxations in our DFT code, 6 runs (95 atoms): 420 to 3,919 s each on 8 vCPUs (AMD EPYC, Intel Xeon).", "r²SCAN+rVV10 relaxations and responses to fields and strains, for 3 phases, in our DFT code (95 atoms): 10,937 s on 16 vCPUs (Intel Xeon).", "the phases relaxed again in r²SCAN, in our DFT code, with steps from PET-MAD (95 atoms): 352 s on 8 vCPUs (AMD EPYC).", "r²SCAN relaxations and responses to fields and strains, for 3 phases, in our DFT code (95 atoms): 2,453 s on 16 vCPUs (AMD EPYC).", "the phases relaxed again in PBEsol, in our DFT code, with steps from PET-MAD (95 atoms): 349 s on 8 vCPUs (Intel Xeon).", "PBEsol relaxations and responses to fields and strains, for 3 phases, in our DFT code (95 atoms): 4,327 s on 16 vCPUs (Intel Xeon).", "the phases relaxed again in LDA, in our DFT code, with steps from PET-MAD (95 atoms): 199 s on 8 vCPUs (Intel Xeon).", "LDA relaxations and responses to fields and strains, for 3 phases, in our DFT code (95 atoms): 2,989 s on 16 vCPUs (Intel Xeon).", "HSE06 relaxations and responses to fields and strains, for 3 phases, in our DFT code (95 atoms): 521 s on one H100."]}